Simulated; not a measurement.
{"formula": "Mg3In", "space_group": "P6_3/mmc", "property": "Bader charges", "method": {"name": "r²SCAN, with Bader's analysis of the density", "program": "our DFT code", "known_error": "In our tests on over 100 crystals, our DFT code's and VASP's mean charges of an element differed by 0.01 e in the median, and by about 0.3 e at most, in perchlorates, where our DFT code's match a calculation with all the electrons."}, "notes": ["A Bader charge is not an oxidation state: in a salt it's usually smaller, and in an alloy it also counts how the atoms share the space.", "Our own script averages the atoms' charges, and gives any maximum of the density on a bond between two like atoms of a non-metal or metalloid to those atoms.", "Electrons between the atoms, as in an electride, count as an atom's unless the density has a maximum there."], "structure": {"cell": {"a": 6.301, "c": 5.173}, "sites": [["Mg", "6h", 0.833, 0.666, 0.25], ["In", "2c", "1/3", "2/3", 0.25]], "relaxed_in": "r²SCAN", "starting_structure": "a calculated one from the Materials Project"}, "values": {"mean_charges_e": {"Mg": 1.16, "In": -3.47}, "mean_basin_volumes_Å3": {"Mg": 10.7, "In": 56.8}}, "ground_state": {"method": "r²SCAN", "program": "our DFT code", "energy_above_hull_meV_per_atom": 0, "magnetic_order": "none"}, "run_times": {"this_property": ["Our DFT code, r²SCAN single point with Bader charges (8 atoms, 640 k-points): 18 s on 4 vCPUs (AMD EPYC)."]}}